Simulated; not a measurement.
{"formula": "PrMoO4Br", "space_group": "P-1", "property": "surface energy and band edges", "of": {"face": "(0 0 1)", "termination": "O, with Br at 0.14 Å and Mo at 1.73 Å beneath it as cut"}, "method": {"name": "r²SCAN on a slab, with HSE06 for the band edges that are marked so", "program": "our DFT code", "known_error": "In our tests on ten faces, ionisation energies were on average 0.4 eV off in HSE06 and 0.8 in r²SCAN, and up to 1.1 and 1.7 too low (MgO), and seven faces' affinities 0.3 and 0.4 eV off on average, and up to 0.9 and 1.2; the surface energy is untested."}, "notes": ["The cut isn't flat, but goes round some atoms.", "The cut breaks 3.8 Pr–Br (3.07 Å) and 3.8 Pr–O (2.42 Å) bonds per nm², for the two new faces together.", "The band edges leave out the 4f levels of Pr, which may really lie in the gap and set the ionisation energy or the affinity.", "The slab is bare and stoichiometric. A learned potential (PET-OMat) chose its cut and starting positions, from which r²SCAN relaxed it, with its middle held. A reconstruction may have been missed.", "The remaining notes are on the crystal's structure and ground state.", "The crystal lies 9 meV per atom above another structure of this formula, one built by analogy with a form of LaMoO₄Br, in space group Pc.", "A real form can lie above another if it is made at high pressure or temperature. DFT can also misrank two forms, as r²SCAN puts rutile above anatase, and hcp Co above bcc.", "Pr is calculated as trivalent, with its 4f electrons held in the core, so their moment and levels are left out. Its PAW file is pslibrary's, regenerated with an added f projector that was set by agreement with VASP.", "Pr's filled 4f level can really lie above the anions' bands, and narrow the gap greatly.", "The gap in r²SCAN is usually too narrow, unless a real 4f level lies inside it."], "caution": "Some of these results are doubtful; see the notes after them.", "structure": {"cell": {"a": 7.013, "b": 7.493, "c": 11.352, "alpha": 106.46, "beta": 106.72, "gamma": 92.34}, "sites": [["Pr", "2i", 0.1039, 0.3581, 0.2318], ["Pr", "2i", 0.1443, 0.1261, 0.7309], ["Mo", "2i", 0.2334, 0.82, 0.1341], ["Mo", "2i", 0.2742, 0.59, 0.6313], ["O", "2i", 0.1079, 0.0199, 0.1784], ["O", "2i", 0.1246, 0.6645, 0.1991], ["O", "2i", 0.1641, 0.7924, 0.6962], ["O", "2i", 0.1764, 0.7336, 0.9663], ["O", "2i", 0.1825, 0.5104, 0.4622], ["O", "2i", 0.1888, 0.4313, 0.7019], ["O", "2i", 0.4647, 0.3684, 0.3218], ["O", "2i", 0.4932, 0.8699, 0.2065], ["Br", "2i", 0.2451, 0.0373, 0.4818], ["Br", "2i", 0.3068, 0.2899, 0.0197]], "relaxed_in": "r²SCAN", "starting_structure": "a calculated one from the Materials Project", "slab": {"atoms": 84, "thickness_A": 31.0, "surface_cell": {"a": 7.01, "b": 7.49, "gamma": 92.3}}}, "values": {"surface_energy_J_per_m2": 0.48, "ionisation_energy_eV": 7.62, "electron_affinity_eV": 5.2, "ionisation_energy_hse06_eV": 8.08, "electron_affinity_hse06_eV": 4.92, "gap_at_face_eV": 2.42, "tensile_surface_stress_averaged_over_directions_N_per_m": 1.0, "outer_atoms_move_out_from_slab_middle_A": {"O": -0.19}}, "ground_state": {"method": "r²SCAN", "program": "our DFT code", "energy_above_hull_meV_per_atom": 9, "magnetic_order_without_4f_moments": "none"}, "notes_on_the_results": {"notes": ["Relaxing moves Br atoms by up to 2.1 Å, so the values are of a face that has rearranged, and may no longer end as it was cut.", "Another cut of this face gives 0.46 J/m²."]}, "run_times": {"this_property": ["The learned potential PET-OMat, first guess at the structure, which DFT may not use (28 atoms): 11 s on 4 vCPUs (AMD EPYC).", "The learned potential PET-OMat, screening and relaxations of candidate slabs, 4 runs: from 4.5 min (at most 128 atoms, 1 face) to 18 min (at most 128 atoms, 15 faces) on 16 vCPUs (AMD EPYC), summing to 35 min.", "Our DFT code, r²SCAN relaxation in a fixed cell, 8 runs (cell with vacuum): from 39 s (56 atoms, 6 k-points, 8 steps) to 1.9 min (84 atoms, 6 k-points, 10 steps) on 16 vCPUs, summing to 9.6 min.", "Our DFT code, r²SCAN single point, 15 runs: from 8 s (28 atoms, 3×3×3 k-mesh) to 78 s (84 atoms, 6 k-points, cell with vacuum) on 16 vCPUs, summing to 6.0 min.", "Our DFT code, r²SCAN single point with band energies, 6 runs: from 10 s (28 atoms, 24 k-points, bands at 1 k-point) to 2.3 min (84 atoms, 6 k-points, bands at 17 k-points, cell with vacuum) on 16 vCPUs, summing to 6.4 min.", "Our DFT code, HSE06 single point with band energies (28 atoms, 24 k-points, bands at 3 k-points): 3.8 min on 32 vCPUs (Intel Xeon).", "Our DFT code, HSE06 single point, 4 runs (56 atoms, 4 k-points, cell with vacuum): 57 to 86 min each on 16 vCPUs (AMD EPYC), summing to 4.7 h.", "Together these used 93 vCPU-hours.", "These runs were for 4 cuts of its faces together."]}}